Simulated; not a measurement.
{"material": "amorphous Mg₀.₈Ta₀.₂O₁.₃ on Si", "family": "amorphous insulators on silicon, germanium and other cubic channels", "design": {"channel": "Si", "host": "Mg", "guest": "Ta", "share": 0.2, "nitrogen": 0}, "what": "one periodic stack of amorphous Mg₀.₈Ta₀.₂O₁.₃ and Si(001), with two interfaces", "formula": "Mg48Ta12O94Si88", "method": "A stack is periodic, with two abrupt interfaces on Si(001), and has no native oxide, interlayer, hydrogen or fixed charge. The insulator has just enough extra anions to take the electrons of the faces' cut bonds. The insulator was melted and quenched between the faces by the learned potential PET-MAD, with every mass set to 25 u, under restraints that keep the channel whole, its back bonds free of anions, the anions apart and the film unpolarised. Then r²SCAN relaxed it for up to about eight steps at one k-point, with the channel's inner planes held, and lined up the two sides by the potentials at their atoms. The insulator's edges are medians over 6 cells of the glass alone, which PET-MAD quenched and r²SCAN relaxed. They are from PBE0 with 1/ε∞ of exact exchange, in one snapshot of PET-MAD's zero-point and 300 K vibrations. The channel's edges are HSE06's at r²SCAN's lattice, with the valence edge raised as spin–orbit coupling raises r²SCAN's. The code is our DFT code, but for the channel's lattice and spin–orbit shift and the glass's ε∞, which are VASP's.", "check_against_measurements": {"summary": "This method failed its check, against internal photoemission from one group on 12 channels and photoemission from seven groups on silicon. Between channels, a change in the insulator's conduction edge over the channel's valence edge was 0.68 eV off (root mean square), where 0.5 was allowed and predicting no change gives 0.70. A change of insulator was 0.69 eV off for electrons, against 0.64, and 0.87 for holes, against 0.92. Without silica, both were about twice as far off as predicting no change. Against internal photoemission, the conduction edges of insulators other than silica lay 0.5 eV too low on silicon, on average, and 0.5 eV too high on germanium. Barriers for holes were 0.7 eV too high on average, and Al₂O₃'s and HfO₂'s on silicon 0.9 to 2.3 eV too high. Nine of the alloy channels weren't compared, SiGe among them. The channel's gap, which the barrier for electrons subtracts, is unchecked, as are the density, the permittivity and the bonds.", "properties": {}}, "caveats": ["The potential feels no long-range field, and it sets where the ions near the interface end up, and so the interface's dipole. Melting eight pairs again in r²SCAN moved their mean barriers by up to 0.7 eV, and the standard errors leave that out.", "A stack has a gap if r²SCAN gives it over 0.3 eV at its one k-point. The others are averaged in, and the mean is unsound if they are the majority.", "By our own rule, a cell is partly crystallised if its cations' strongest Bragg peak is over half a perfect crystal's. Glassy ones have 0.15 to 0.4 of it, and some lie between.", "The hybrid's gaps of these glasses can miss those of real films by about 2 eV either way. Silica's is 9.9 eV against a measured 8.9 (Afanas'ev and Stesmans, 2000)."], "against_photoemission": "This very pair wasn't compared. In the check's MgO on Si, the insulator's conduction edge over the channel's valence edge is 0.80 eV below one group's measured value, and the barrier for holes is 0.31 eV above what follows from that group's gap of the insulator. This design may miss by another amount.", "this_stack": {"electron_barrier_ev": 1.587, "hole_barrier_ev": 3.433, "r2scan_gap_at_one_k_point_ev": 1.271}, "mean_of_all_stacks": {"electron_barrier_ev": 1.52, "hole_barrier_ev": 3.501, "percent_with_a_gap": 100.0}, "partly_crystallised": false, "strongest_bragg_peak_of_the_cations": 0.197, "mean_atom_of_the_channel_faces": {"bonds_to_insulator_anions": 2.0, "bonds_to_insulator_cations": 0.062, "bonds_along_the_face": 0.0, "share_with_under_four_bonds": 0.0}, "largest_force_left_ev_angstrom": 0.087, "quench_ps": 13.8, "structure_from_learned_potential": {"lattice_angstrom": [[10.88, 0.0, 0.0], [0.0, 10.88, 0.0], [0.0, 0.0, 31.711]], "sites_fractional": [["Si", 0.9899, 0.9958, 0.4228], ["Si", 0.2705, 0.2772, 0.4366], ["Si", 0.9832, 0.4713, 0.4249], ["Si", 0.2727, 0.7801, 0.4323], ["Si", 0.4893, 0.9842, 0.4299], ["Si", 0.7682, 0.2686, 0.4273], ["Si", 0.4785, 0.4905, 0.429], ["Si", 0.7882, 0.7839, 0.4302], ["Si", 0.1289, 0.3652, 0.3862], ["Si", 0.3774, 0.1319, 0.3909], ["Si", 0.1308, 0.8771, 0.3856], ["Si", 0.3754, 0.6355, 0.3875], ["Si", 0.6205, 0.377, 0.3866], ["Si", 0.8688, 0.1261, 0.3832], ["Si", 0.6309, 0.8755, 0.3878], ["Si", 0.8801, 0.6284, 0.3873], ["Si", 0.0006, 0.2479, 0.3423], ["Si", 0.2539, 0.007, 0.3445], ["Si", 0.0049, 0.75, 0.3433], ["Si", 0.2501, 0.5022, 0.3446], ["Si", 0.4999, 0.249, 0.3439], ["Si", 0.746, 0.0, 0.3421], ["Si", 0.5045, 0.7522, 0.3438], ["Si", 0.7486, 0.5048, 0.3443], ["Si", 0.125, 0.125, 0.3002], ["Si", 0.375, 0.375, 0.3002], ["Si", 0.125, 0.625, 0.3002], ["Si", 0.375, 0.875, 0.3002], ["Si", 0.625, 0.125, 0.3002], ["Si", 0.875, 0.375, 0.3002], ["Si", 0.625, 0.625, 0.3002], ["Si", 0.875, 0.875, 0.3002], ["Si", 0.0, 0.0, 0.2573], ["Si", 0.25, 0.25, 0.2573], ["Si", 0.0, 0.5, 0.2573], ["Si", 0.25, 0.75, 0.2573], ["Si", 0.5, 0.0, 0.2573], ["Si", 0.75, 0.25, 0.2573], ["Si", 0.5, 0.5, 0.2573], ["Si", 0.75, 0.75, 0.2573], ["Si", 0.125, 0.375, 0.2144], ["Si", 0.375, 0.125, 0.2144], ["Si", 0.125, 0.875, 0.2144], ["Si", 0.375, 0.625, 0.2144], ["Si", 0.625, 0.375, 0.2144], ["Si", 0.875, 0.125, 0.2144], ["Si", 0.625, 0.875, 0.2144], ["Si", 0.875, 0.625, 0.2144], ["Si", 0.0, 0.25, 0.1715], ["Si", 0.25, 0.0, 0.1715], ["Si", 0.0, 0.75, 0.1715], ["Si", 0.25, 0.5, 0.1715], ["Si", 0.5, 0.25, 0.1715], ["Si", 0.75, 0.0, 0.1715], ["Si", 0.5, 0.75, 0.1715], ["Si", 0.75, 0.5, 0.1715], ["Si", 0.125, 0.125, 0.1287], ["Si", 0.375, 0.375, 0.1287], ["Si", 0.125, 0.625, 0.1287], ["Si", 0.375, 0.875, 0.1287], ["Si", 0.625, 0.125, 0.1287], ["Si", 0.875, 0.375, 0.1287], ["Si", 0.625, 0.625, 0.1287], ["Si", 0.875, 0.875, 0.1287], ["Si", 0.995, 0.0035, 0.0879], ["Si", 0.2419, 0.2593, 0.0878], ["Si", 0.9974, 0.5064, 0.0821], ["Si", 0.25, 0.748, 0.0846], ["Si", 0.5032, 0.9994, 0.0855], ["Si", 0.7467, 0.2531, 0.0842], ["Si", 0.5009, 0.4994, 0.0845], ["Si", 0.7522, 0.7525, 0.0823], ["Si", 0.1283, 0.3829, 0.04], ["Si", 0.3672, 0.1294, 0.05], ["Si", 0.1156, 0.8764, 0.0464], ["Si", 0.3819, 0.6299, 0.0405], ["Si", 0.6196, 0.3705, 0.0383], ["Si", 0.8779, 0.1296, 0.0435], ["Si", 0.6318, 0.8869, 0.0386], ["Si", 0.8771, 0.6304, 0.0343], ["Si", 0.0211, 0.2332, 0.0004], ["Si", 0.222, 0.0265, 0.0104], ["Si", 0.9915, 0.7893, 0.993], ["Si", 0.2871, 0.4757, 0.9988], ["Si", 0.4661, 0.2464, 0.0], ["Si", 0.7815, 0.9967, 0.9948], ["Si", 0.5212, 0.7465, 0.9967], ["Si", 0.7164, 0.5248, 0.9949], ["O", 0.2716, 0.4769, 0.5356], ["Ta", 0.9921, 0.3189, 0.6958], ["Ta", 0.7832, 0.3931, 0.5744], ["O", 0.2787, 0.0026, 0.5373], ["Mg", 0.5246, 0.3327, 0.6075], ["Mg", 0.886, 0.3998, 0.9254], ["Mg", 0.2174, 0.3205, 0.7869], ["O", 0.8513, 0.2208, 0.6913], ["Mg", 0.8483, 0.8571, 0.7627], ["Ta", 0.9582, 0.8759, 0.6628], ["O", 0.5411, 0.0277, 0.4753], ["O", 0.9869, 0.5244, 0.8969], ["O", 0.7177, 0.6313, 0.8626], ["O", 0.3793, 0.3616, 0.9823], ["O", 0.9522, 0.4248, 0.5601], ["O", 0.8548, 0.2301, 0.5923], ["O", 0.8974, 0.4645, 0.7303], ["O", 0.2016, 0.3621, 0.8965], ["O", 0.1573, 0.9581, 0.8196], ["Ta", 0.0207, 0.5588, 0.761], ["O", 0.8833, 0.8903, 0.9805], ["O", 0.0589, 0.0791, 0.4556], ["Mg", 0.7645, 0.4377, 0.7876], ["Mg", 0.8935, 0.1356, 0.9152], ["O", 0.6734, 0.0213, 0.6362], ["Ta", 0.9967, 0.9658, 0.8446], ["Mg", 0.9334, 0.5436, 0.5152], ["Ta", 0.6562, 0.9041, 0.5902], ["O", 0.0795, 0.9263, 0.702], ["Mg", 0.7478, 0.217, 0.8397], ["O", 0.5349, 0.8189, 0.6301], ["O", 0.2774, 0.9824, 0.6246], ["Mg", 0.1793, 0.1943, 0.8763], ["O", 0.4843, 0.8073, 0.952], ["O", 0.0755, 0.7683, 0.9501], ["O", 0.4207, 0.9384, 0.7871], ["O", 0.953, 0.8063, 0.8553], ["O", 0.3503, 0.4124, 0.4442], ["O", 0.3824, 0.8801, 0.4488], ["Mg", 0.3817, 0.0764, 0.5859], ["O", 0.8261, 0.8699, 0.702], ["Mg", 0.4133, 0.7331, 0.8967], ["O", 0.4883, 0.3278, 0.895], ["Mg", 0.0718, 0.4302, 0.8508], ["O", 0.8195, 0.2621, 0.7858], ["O", 0.2553, 0.5346, 0.9532], ["O", 0.8725, 0.3749, 0.438], ["O", 0.2409, 0.2399, 0.4847], ["O", 0.3411, 0.1677, 0.8487], ["O", 0.8674, 0.081, 0.8554], ["O", 0.1287, 0.5261, 0.7117], ["Mg", 0.5501, 0.0276, 0.6833], ["O", 0.0888, 0.2604, 0.8285], ["O", 0.9893, 0.9953, 0.622], ["Mg", 0.5824, 0.5476, 0.7224], ["O", 0.7518, 0.0735, 0.9516], ["O", 0.6776, 0.5995, 0.7732], ["Ta", 0.4004, 0.8139, 0.745], ["Mg", 0.1797, 0.9094, 0.9227], ["O", 0.8939, 0.8911, 0.4452], ["O", 0.3646, 0.2537, 0.5929], ["O", 0.9853, 0.7268, 0.7601], ["O", 0.0754, 0.0414, 0.8958], ["O", 0.6284, 0.7512, 0.5579], ["O", 0.9668, 0.7091, 0.5364], ["Mg", 0.6338, 0.379, 0.4969], ["Mg", 0.5848, 0.0045, 0.7817], ["O", 0.0346, 0.9501, 0.5361], ["O", 0.4353, 0.6414, 0.7335], ["Mg", 0.2244, 0.0271, 0.6818], ["O", 0.9554, 0.9896, 0.7835], ["O", 0.6986, 0.8563, 0.7997], ["O", 0.2683, 0.7193, 0.5681], ["Mg", 0.1419, 0.0903, 0.5075], ["Mg", 0.2488, 0.297, 0.5461], ["O", 0.3869, 0.403, 0.6864], ["O", 0.0085, 0.7208, 0.6415], ["O", 0.4863, 0.5677, 0.9072], ["Mg", 0.6471, 0.1128, 0.5198], ["Ta", 0.3497, 0.4591, 0.8973], ["Mg", 0.6716, 0.7978, 0.6792], ["Mg", 0.0974, 0.5662, 0.6517], ["Ta", 0.4692, 0.2669, 0.7139], ["O", 0.5309, 0.0073, 0.5602], ["O", 0.5002, 0.1492, 0.9618], ["O", 0.6279, 0.3825, 0.8302], ["O", 0.2609, 0.6197, 0.8781], ["O", 0.5636, 0.874, 0.7221], ["Mg", 0.7273, 0.2312, 0.7363], ["O", 0.0484, 0.5155, 0.4686], ["O", 0.9232, 0.5197, 0.8118], ["Mg", 0.978, 0.184, 0.788], ["Mg", 0.6399, 0.2096, 0.93], ["Ta", 0.6359, 0.7023, 0.8172], ["O", 0.2196, 0.7197, 0.4756], ["O", 0.6967, 0.3707, 0.6287], ["Mg", 0.6514, 0.6388, 0.5104], ["Mg", 0.7876, 0.5002, 0.6611], ["O", 0.5847, 0.1395, 0.8268], ["O", 0.158, 0.5024, 0.7959], ["Mg", 0.3078, 0.5592, 0.7009], ["O", 0.6167, 0.3729, 0.7289], ["O", 0.1905, 0.4421, 0.6134], ["Mg", 0.3444, 0.815, 0.6368], ["O", 0.333, 0.1637, 0.6965], ["Mg", 0.4246, 0.9411, 0.5129], ["O", 0.4013, 0.2878, 0.7736], ["Mg", 0.8982, 0.6363, 0.8605], ["Mg", 0.6344, 0.4703, 0.8911], ["Mg", 0.6067, 0.6396, 0.6123], ["O", 0.7398, 0.4746, 0.9475], ["O", 0.1249, 0.1276, 0.9909], ["O", 0.7517, 0.7455, 0.4774], ["O", 0.7765, 0.5614, 0.5991], ["O", 0.6345, 0.2948, 0.5517], ["Mg", 0.9226, 0.0762, 0.569], ["O", 0.1025, 0.2425, 0.6579], ["Ta", 0.3053, 0.5603, 0.5883], ["Mg", 0.1356, 0.7905, 0.5302], ["O", 0.5457, 0.2121, 0.6605], ["Mg", 0.0342, 0.3148, 0.6008], ["O", 0.4734, 0.5214, 0.5954], ["O", 0.7546, 0.4905, 0.52], ["O", 0.7729, 0.2809, 0.8969], ["O", 0.9657, 0.2654, 0.9542], ["Mg", 0.3281, 0.9865, 0.8367], ["O", 0.1059, 0.1842, 0.5626], ["O", 0.3263, 0.88, 0.6981], ["O", 0.2797, 0.642, 0.6462], ["O", 0.7972, 0.8229, 0.6193], ["Mg", 0.1248, 0.6141, 0.9219], ["O", 0.771, 0.9867, 0.5462], ["O", 0.3665, 0.4395, 0.8364], ["O", 0.6212, 0.6377, 0.9887], ["O", 0.2523, 0.7517, 0.7723], ["Mg", 0.3001, 0.6153, 0.8155], ["O", 0.7047, 0.2298, 0.4716], ["O", 0.3419, 0.9034, 0.8908], ["Mg", 0.4328, 0.978, 0.9408], ["Mg", 0.1456, 0.0099, 0.5847], ["O", 0.6615, 0.6201, 0.674], ["O", 0.5848, 0.1251, 0.7351], ["Mg", 0.8941, 0.6926, 0.5925], ["Ta", 0.476, 0.2788, 0.8322], ["O", 0.5454, 0.5259, 0.4734], ["Mg", 0.7356, 0.1936, 0.6407], ["Mg", 0.1128, 0.8692, 0.7642], ["O", 0.9595, 0.4392, 0.6508], ["O", 0.2792, 0.9663, 0.9689], ["Mg", 0.8818, 0.8614, 0.513], ["Mg", 0.2764, 0.2943, 0.6479], ["O", 0.4691, 0.7073, 0.828], ["Mg", 0.2245, 0.5358, 0.4811], ["O", 0.0816, 0.274, 0.7445]]}, "structure_after_r2scan": {"lattice_angstrom": [[10.88, 0.0, 0.0], [0.0, 10.88, 0.0], [0.0, 0.0, 31.711]], "sites_fractional": [["Si", 0.9859, 0.9937, 0.4235], ["Si", 0.2697, 0.2726, 0.4359], ["Si", 0.984, 0.4682, 0.4253], ["Si", 0.2725, 0.7758, 0.4323], ["Si", 0.4885, 0.9814, 0.4297], ["Si", 0.7688, 0.2672, 0.4278], ["Si", 0.4772, 0.4872, 0.4291], ["Si", 0.7862, 0.7796, 0.4302], ["Si", 0.1286, 0.3626, 0.3861], ["Si", 0.3773, 0.1294, 0.3907], ["Si", 0.1298, 0.8763, 0.3868], ["Si", 0.3756, 0.6329, 0.3874], ["Si", 0.6208, 0.3752, 0.387], ["Si", 0.8678, 0.125, 0.3833], ["Si", 0.6306, 0.8735, 0.3878], ["Si", 0.8808, 0.6262, 0.3877], ["Si", 0.9994, 0.2467, 0.3421], ["Si", 0.2527, 0.0048, 0.3445], ["Si", 0.0047, 0.7496, 0.3435], ["Si", 0.2496, 0.5004, 0.3445], ["Si", 0.4998, 0.2483, 0.3438], ["Si", 0.7456, 0.9994, 0.3419], ["Si", 0.5037, 0.7513, 0.3435], ["Si", 0.7487, 0.5038, 0.3444], ["Si", 0.125, 0.125, 0.3002], ["Si", 0.375, 0.375, 0.3002], ["Si", 0.125, 0.625, 0.3002], ["Si", 0.375, 0.875, 0.3002], ["Si", 0.625, 0.125, 0.3002], ["Si", 0.875, 0.375, 0.3002], ["Si", 0.625, 0.625, 0.3002], ["Si", 0.875, 0.875, 0.3002], ["Si", 0.0, 0.0, 0.2573], ["Si", 0.25, 0.25, 0.2573], ["Si", 0.0, 0.5, 0.2573], ["Si", 0.25, 0.75, 0.2573], ["Si", 0.5, 0.0, 0.2573], ["Si", 0.75, 0.25, 0.2573], ["Si", 0.5, 0.5, 0.2573], ["Si", 0.75, 0.75, 0.2573], ["Si", 0.125, 0.375, 0.2144], ["Si", 0.375, 0.125, 0.2144], ["Si", 0.125, 0.875, 0.2144], ["Si", 0.375, 0.625, 0.2144], ["Si", 0.625, 0.375, 0.2144], ["Si", 0.875, 0.125, 0.2144], ["Si", 0.625, 0.875, 0.2144], ["Si", 0.875, 0.625, 0.2144], ["Si", 0.0, 0.25, 0.1715], ["Si", 0.25, 0.0, 0.1715], ["Si", 0.0, 0.75, 0.1715], ["Si", 0.25, 0.5, 0.1715], ["Si", 0.5, 0.25, 0.1715], ["Si", 0.75, 0.0, 0.1715], ["Si", 0.5, 0.75, 0.1715], ["Si", 0.75, 0.5, 0.1715], ["Si", 0.125, 0.125, 0.1287], ["Si", 0.375, 0.375, 0.1287], ["Si", 0.125, 0.625, 0.1287], ["Si", 0.375, 0.875, 0.1287], ["Si", 0.625, 0.125, 0.1287], ["Si", 0.875, 0.375, 0.1287], ["Si", 0.625, 0.625, 0.1287], ["Si", 0.875, 0.875, 0.1287], ["Si", 0.9971, 0.0007, 0.0881], ["Si", 0.2431, 0.2568, 0.0881], ["Si", 0.9987, 0.504, 0.0827], ["Si", 0.252, 0.7453, 0.085], ["Si", 0.5048, 0.997, 0.086], ["Si", 0.7478, 0.251, 0.0846], ["Si", 0.5016, 0.4972, 0.0845], ["Si", 0.7533, 0.7498, 0.0825], ["Si", 0.1266, 0.3784, 0.0405], ["Si", 0.3668, 0.1237, 0.0509], ["Si", 0.1171, 0.8712, 0.047], ["Si", 0.3812, 0.6254, 0.0404], ["Si", 0.6189, 0.3651, 0.0387], ["Si", 0.8772, 0.1253, 0.0443], ["Si", 0.631, 0.8824, 0.039], ["Si", 0.8771, 0.6241, 0.0346], ["Si", 0.0202, 0.2271, 0.0015], ["Si", 0.222, 0.0216, 0.011], ["Si", 0.9911, 0.7823, 0.995], ["Si", 0.2859, 0.4693, 0.9999], ["Si", 0.465, 0.2402, 0.0014], ["Si", 0.7821, 0.9897, 0.9966], ["Si", 0.5229, 0.7391, 0.9975], ["Si", 0.7159, 0.517, 0.9956], ["O", 0.2668, 0.4673, 0.5361], ["Ta", 0.9851, 0.3041, 0.6959], ["Ta", 0.7785, 0.3827, 0.5748], ["O", 0.2819, 0.0064, 0.5376], ["Mg", 0.5194, 0.3239, 0.6075], ["Mg", 0.8825, 0.3887, 0.926], ["Mg", 0.2116, 0.3065, 0.7867], ["O", 0.8437, 0.2069, 0.6915], ["Mg", 0.8438, 0.8443, 0.7625], ["Ta", 0.954, 0.8639, 0.6622], ["O", 0.5403, 0.025, 0.4752], ["O", 0.9848, 0.5112, 0.8975], ["O", 0.7146, 0.6187, 0.8634], ["O", 0.3774, 0.3546, 0.9835], ["O", 0.9471, 0.4132, 0.5604], ["O", 0.8491, 0.218, 0.5926], ["O", 0.8921, 0.4503, 0.731], ["O", 0.1985, 0.3476, 0.8981], ["O", 0.1538, 0.9438, 0.8201], ["Ta", 0.0152, 0.5443, 0.7617], ["O", 0.8852, 0.8849, 0.9822], ["O", 0.0456, 0.0784, 0.458], ["Mg", 0.7608, 0.4232, 0.7885], ["Mg", 0.8922, 0.1239, 0.916], ["O", 0.6659, 0.0077, 0.6374], ["Ta", 0.9939, 0.9517, 0.8455], ["Mg", 0.9295, 0.5306, 0.5148], ["Ta", 0.6537, 0.8942, 0.5897], ["O", 0.0752, 0.911, 0.7021], ["Mg", 0.7438, 0.2022, 0.8404], ["O", 0.5314, 0.8071, 0.63], ["O", 0.2785, 0.9718, 0.6245], ["Mg", 0.1781, 0.1801, 0.8773], ["O", 0.4838, 0.7984, 0.9527], ["O", 0.0737, 0.7575, 0.952], ["O", 0.417, 0.923, 0.7878], ["O", 0.9524, 0.7921, 0.8576], ["O", 0.35, 0.4073, 0.4445], ["O", 0.3812, 0.8776, 0.449], ["Mg", 0.383, 0.0696, 0.5865], ["O", 0.8229, 0.859, 0.7019], ["Mg", 0.4097, 0.7194, 0.8976], ["O", 0.4838, 0.3153, 0.8956], ["Mg", 0.07, 0.4157, 0.8515], ["O", 0.814, 0.2471, 0.7862], ["O", 0.2507, 0.5252, 0.9541], ["O", 0.8729, 0.3731, 0.4396], ["O", 0.2399, 0.2327, 0.4839], ["O", 0.3397, 0.1518, 0.8502], ["O", 0.8659, 0.0687, 0.8562], ["O", 0.1236, 0.5155, 0.7126], ["Mg", 0.5399, 0.0156, 0.6834], ["O", 0.0865, 0.245, 0.8294], ["O", 0.9905, 0.9833, 0.6219], ["Mg", 0.5812, 0.5377, 0.723], ["O", 0.7506, 0.064, 0.953], ["O", 0.675, 0.5852, 0.7742], ["Ta", 0.3962, 0.8009, 0.745], ["Mg", 0.1776, 0.8974, 0.924], ["O", 0.8906, 0.8871, 0.4454], ["O", 0.3592, 0.2459, 0.5935], ["O", 0.979, 0.7124, 0.7617], ["O", 0.0734, 0.0278, 0.8967], ["O", 0.6264, 0.7408, 0.5586], ["O", 0.9612, 0.6963, 0.5365], ["Mg", 0.628, 0.3713, 0.4971], ["Mg", 0.5798, 0.9911, 0.7817], ["O", 0.0377, 0.936, 0.5359], ["O", 0.4321, 0.6279, 0.7346], ["Mg", 0.2197, 0.0123, 0.6814], ["O", 0.9509, 0.975, 0.7845], ["O", 0.6951, 0.8425, 0.8006], ["O", 0.2623, 0.7085, 0.5691], ["Mg", 0.1412, 0.0822, 0.507], ["Mg", 0.2446, 0.2861, 0.5458], ["O", 0.3754, 0.3888, 0.6881], ["O", 0.0038, 0.7077, 0.6419], ["O", 0.4813, 0.5545, 0.9094], ["Mg", 0.6498, 0.1046, 0.5192], ["Ta", 0.3451, 0.446, 0.8984], ["Mg", 0.6679, 0.7897, 0.6787], ["Mg", 0.0925, 0.5535, 0.6524], ["Ta", 0.4628, 0.2542, 0.7142], ["O", 0.5316, 0.9995, 0.5602], ["O", 0.4994, 0.1427, 0.9632], ["O", 0.6241, 0.3688, 0.8311], ["O", 0.2564, 0.6057, 0.8786], ["O", 0.5589, 0.8615, 0.7224], ["Mg", 0.721, 0.2192, 0.7367], ["O", 0.0495, 0.5099, 0.4693], ["O", 0.9185, 0.5037, 0.8128], ["Mg", 0.973, 0.1702, 0.7887], ["Mg", 0.6408, 0.2025, 0.9323], ["Ta", 0.633, 0.6885, 0.8178], ["O", 0.2221, 0.7137, 0.476], ["O", 0.692, 0.3591, 0.6292], ["Mg", 0.6493, 0.6319, 0.5102], ["Mg", 0.7829, 0.4893, 0.6614], ["O", 0.5812, 0.1256, 0.8271], ["O", 0.1533, 0.4879, 0.7967], ["Mg", 0.3024, 0.5478, 0.7018], ["O", 0.6099, 0.361, 0.7292], ["O", 0.1841, 0.4315, 0.6139], ["Mg", 0.3418, 0.8024, 0.6362], ["O", 0.3284, 0.147, 0.6979], ["Mg", 0.4231, 0.9391, 0.5123], ["O", 0.3965, 0.273, 0.7748], ["Mg", 0.8952, 0.6229, 0.861], ["Mg", 0.6289, 0.4599, 0.8915], ["Mg", 0.6025, 0.6295, 0.6129], ["O", 0.7357, 0.4619, 0.9484], ["O", 0.125, 0.1231, 0.9924], ["O", 0.7491, 0.7397, 0.4775], ["O", 0.7723, 0.5507, 0.6], ["O", 0.629, 0.2857, 0.5518], ["Mg", 0.9242, 0.0668, 0.5689], ["O", 0.0971, 0.2295, 0.6583], ["Ta", 0.3001, 0.5493, 0.5891], ["Mg", 0.1296, 0.7735, 0.5299], ["O", 0.5384, 0.2019, 0.6604], ["Mg", 0.0288, 0.3036, 0.6011], ["O", 0.4683, 0.5111, 0.5966], ["O", 0.7492, 0.4817, 0.5209], ["O", 0.772, 0.2682, 0.8974], ["O", 0.9631, 0.2558, 0.9552], ["Mg", 0.3242, 0.9708, 0.8373], ["O", 0.1, 0.174, 0.5627], ["O", 0.3208, 0.865, 0.698], ["O", 0.2759, 0.6297, 0.647], ["O", 0.7956, 0.8144, 0.6191], ["Mg", 0.1204, 0.6034, 0.9226], ["O", 0.7714, 0.9762, 0.5466], ["O", 0.3623, 0.4254, 0.8374], ["O", 0.6241, 0.6324, 0.9888], ["O", 0.2485, 0.7381, 0.7728], ["Mg", 0.2961, 0.6013, 0.816], ["O", 0.707, 0.2249, 0.4722], ["O", 0.3385, 0.889, 0.8917], ["Mg", 0.431, 0.9681, 0.941], ["Mg", 0.1476, 0.9987, 0.5838], ["O", 0.6594, 0.6109, 0.6747], ["O", 0.579, 0.1123, 0.7351], ["Mg", 0.8895, 0.6816, 0.5923], ["Ta", 0.4725, 0.2643, 0.8329], ["O", 0.541, 0.5211, 0.4744], ["Mg", 0.7286, 0.1809, 0.6407], ["Mg", 0.1076, 0.8542, 0.7646], ["O", 0.9541, 0.4262, 0.6517], ["O", 0.2777, 0.9619, 0.969], ["Mg", 0.8808, 0.8521, 0.5129], ["Mg", 0.2703, 0.2826, 0.6482], ["O", 0.4669, 0.6918, 0.8296], ["Mg", 0.2263, 0.5283, 0.481], ["O", 0.0742, 0.2625, 0.7451]]}, "definitions": "The barrier for holes is the channel's valence edge less the insulator's, and that for electrons is the insulator's conduction edge less the channel's. By our own rule, the glass's valence edge passes over one filled level for every 20 anions, which in oxides usually puts it 0.2 to 0.7 eV under the highest, and with nitrogen can put it further. Its conduction edge passes over up to as many empty levels that are spread over fewer than ten atoms.", "run_times": ["r²SCAN and HSE06 on the channel's crystal in our DFT code (8 atoms): 26 s on 16 vCPUs (Intel Xeon).", "melt, quench and vibrations of the glass with PET-MAD, 6 runs (115 atoms): 1,229 to 3,295 s each on 4 vCPUs (AMD EPYC, Intel Xeon).", "r²SCAN relaxation of the glass in our DFT code, 6 runs (115 atoms): 214 to 335 s each on 16 vCPUs (AMD EPYC, Intel Xeon).", "levels of the glass in our DFT code, once with HSE06 and twice with dielectric-dependent PBE0, 6 runs (115 atoms): 270 to 458 s each on 16 vCPUs (AMD EPYC, Intel Xeon).", "melt and quench of the insulator on the channel with PET-MAD, 10 runs (242 atoms): 735 to 1,507 s each on 16 vCPUs (AMD EPYC, Intel Xeon).", "r²SCAN relaxation of the stack in our DFT code, 10 runs (242 atoms): 134 to 417 s each on 16 vCPUs (AMD EPYC, Intel Xeon)."]}